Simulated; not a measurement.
{"step": "iPr-amd* → CH3CH(CH3)NC(CH3)NC(CH3)CH3* + H*", "abbreviations": {"iPr-amd": "N,N'-diisopropylacetamidinate, C8H17N2"}, "face": "CoSi(100)", "about": "Part of a network of reactions for the thermal atomic layer deposition of CoSi on itself. The slab was cut from the crystal at rev-vdW-DF2's lattice (a = 4.419 Å), and is 7.5 Å thick, with its lowest 50% of atoms held and Co and Si outermost. In rev-vdW-DF2 it had the lowest surface energy, by only 1 to 3%, of 29 endings of 6 low-index faces that aren't polar, each in its smallest cell, at chemical potentials midway between those of the film's equilibria with its two neighbouring solids. In rev-vdW-DF2's tests of this slab with Cl, CO and an adatom, a finer k-mesh than the energies' moved an energy of adsorption by up to 0.008 eV (0.5%), a wider cell (where the site was the same) by 0.005 eV (0.3%), and more held layers by 0.01 eV (0.7%), where the percentages are of those energies' mean size. The clean slab has no moment in rev-vdW-DF2, but r²SCAN+rVV10 has a magnetic state that is 20 meV an atom lower, which isn't used.", "method": "Plane-wave PAW DFT in our DFT code. rev-vdW-DF2 made the structures and vibrations, from starts that learned potentials proposed, and r²SCAN+rVV10, optB88-vdW and RPBE are single points on those structures. optB88-vdW is close kin to rev-vdW-DF2, so their agreement shows little, and RPBE has no dispersion, so it binds large fragments too weakly. A star marks what is adsorbed. Each fragment is alone in its cell on a clean face, where a film that grows is crowded and rough. Energies are electronic, with no zero-point energy unless they say so. The slab is Co64Si64, with its lowest 64 atoms held, in a cell of 1.56 nm² by 25 Å, with a dipole correction. Its k-mesh is 2×2 shifted for structures and 2×2 shifted for energies, which are extrapolated from a Gaussian smearing of 0.2 eV. Each energy had a search for lower electronic states. rev-vdW-DF2's also tested for a magnet, and the other methods have spin only where it found one. Wavenumbers are with the slab held still, so by the reduced mass the stretch of a bond to one of its atoms is too low, by up to about half where that atom is much the lighter. Reactants and products are each at their lowest found, and apart, from runs that aren't among those timed here. Atoms count as bonded within 1.22 times the sum of their covalent radii plus 0.1 Å, and hollows of different stacking aren't told apart.", "search": "The learned potential PET-MAD began 18 scans and 40 guesses with the bonds half made, and refined the lowest, which it also tried at 24 other places. Another learned potential climbed from 32 copies of the lowest tops. DFT tried 2 of the lowest paths, and a lower one may exist. Moves between sites and conformers are taken to be faster than the step. One calculator jumped between all these structures, which is the likely cause of any warning on its trajectory's energy.", "known_errors": ["Against 15 barriers of small molecules on Ru, Rh, Ir and NiAl, derived from measurements (three are those of functionals that match molecular beams, one of them RPBE), the mean absolute error was 0.41 eV (46% of the mean size) in rev-vdW-DF2, 0.50 (55%) in r²SCAN+rVV10, 0.35 (39%) in optB88-vdW and 0.16 (18%) in RPBE. On average rev-vdW-DF2 put the 7 from the gas 0.56 eV (77%) too low, the 5 splittings on the surface 0.29 eV (31%) too low and the 3 recombinations 0.28 eV (22%) too high. In rev-vdW-DF2, 29 differences between them of over 0.2 eV (0.87 on average) were 58% off, and 86% had the right sign. So rev-vdW-DF2 missed our pass mark (0.2 eV and 25%, with differences under 50% off and 85% right in sign). RPBE met it. Trends between faces are barely tested. No measured case had a halogen, a precursor or a large ligand, or was on Mo or a silicide.", "A random 162 steps were searched again on PET-MAD alone, about three times as hard and from another seed. In rev-vdW-DF2 its top was over 0.1 eV lower (about 14% of a typical barrier) in 24, and that much higher in 11. Only 10 of the lower ones were converged saddles that lead to the products, and those were at most 0.5 eV lower.", "As a test of the program alone, VASP made r²SCAN+rVV10 single points on the same structures for 1099 steps of smaller fragments without spin. Its barriers differed from our DFT code's by a mean 0.004 eV (0.6% of their mean size), and by at most 0.03."], "outcome": "The top is a saddle that was converged on DFT's forces, with a negative curvature along its mode. DFT relaxations from its two sides gave the structures before and after it. Those could stop at 0.05 eV/Å, so either may be a shelf and no true minimum.", "top_above_the_reactants_eV": {"rev-vdW-DF2": 0.89, "r²SCAN+rVV10": 0.89, "optB88-vdW": 0.97, "RPBE": 1.09, "range": "0.20 eV, 21% of their mean size (0.08 eV without RPBE)"}, "reaction_energy_eV": {"rev-vdW-DF2": 0.29, "r²SCAN+rVV10": 0.26, "optB88-vdW": 0.37, "RPBE": 0.63, "range": "0.37 eV, 95% of their mean size (0.11 eV without RPBE)", "signs": "agree"}, "rates": {"about": "By transition-state theory, at kT/h over the highest in free energy of the top and the two sides, with no tunnelling, diffusion or count of equivalent paths. Where two fragments meet, a constant is per site, and is to be multiplied by both coverages. The adsorbate's atoms vibrate harmonically on a rigid slab, with imaginary modes and those under 50 cm⁻¹ raised to that, which understates the entropy of what is loosely bound.", "°C": [200, 300, 400], "forward": {"rev-vdW-DF2_zero_point_change_to_the_top_eV": -0.16, "rev-vdW-DF2_prefactor_over_the_top_at_300_°C_per_s": "1.5e+12", "log10_rate_constant_per_s": {"rev-vdW-DF2": [4.3, 5.7, 6.7], "r²SCAN+rVV10": [4.3, 5.7, 6.7], "optB88-vdW": [3.4, 5.0, 6.1], "RPBE": [2.2, 4.0, 5.2], "range": [2.1, 1.7, 1.5], "range_without_RPBE": [0.9, 0.7, 0.6]}}, "backward": {"rev-vdW-DF2_zero_point_change_to_the_top_eV": 0.03, "rev-vdW-DF2_prefactor_over_the_top_at_300_°C_per_s": "1.8e+13", "log10_rate_constant_per_s": {"rev-vdW-DF2": [6.5, 7.7, 8.6], "r²SCAN+rVV10": [6.2, 7.5, 8.4], "optB88-vdW": [6.4, 7.6, 8.5], "RPBE": [7.9, 8.9, 9.6], "range": [1.7, 1.4, 1.2], "range_without_RPBE": [0.3, 0.2, 0.2]}}}, "in_rev-vdW-DF2": {"apart": {"iPr-amd*": "N to 1 Co; N to 1 Si", "CH3CH(CH3)NC(CH3)NC(CH3)CH3*": "C to 1 Si; N to 1 Co; N to 1 Si; H to 1 Co", "H*": "H to 1 Co and 1 Si"}, "along_the_path": {"before": {"eV_against_the_top_on_the_structures_mesh": -0.82, "parting_C18–H19_Å": 1.12, "bonded": "N to 1 Co; N to 1 Si"}, "top": {"eV_against_the_top_on_the_structures_mesh": 0.0, "parting_C18–H19_Å": 1.6, "bonded": "N to 1 Co; N to 1 Si; C to 1 Co; H to 1 Co"}, "after": {"eV_against_the_top_on_the_structures_mesh": -0.18, "parting_C18–H19_Å": 2.15, "bonded": "N to 1 Co; N to 1 Si; C to 1 Co; H to 1 Co and 1 Si"}}, "at_the_top": {"bonds_to_the_slab_Å": {"N6–Co(s)": [1.94], "N17–Si(s)": [1.79], "C18–Co(s)": [2.23], "H19–Co(s)": [1.48]}, "own_bonds_Å": {"C1–C5": 1.51, "C5–N6": 1.32, "N6–C7": 1.49, "C7–C9": 1.53, "C7–C13": 1.53, "C5–N17": 1.36, "N17–C18": 1.5, "C18–C20": 1.53, "C18–C24": 1.53}, "bader_charge_e": -0.87, "bader_charges_e": {"C1": 0.03, "C5": 0.99, "N6": -1.08, "C7": 0.32, "C9": 0.02, "C13": 0.02, "N17": -1.38, "C18": 0.18, "C20": 0.03, "C24": 0.02}, "work_function_eV": {"clean": 4.79, "with_it": 3.95}, "d_band_centre_of_the_bonded_atoms_when_clean_eV": -1.05, "largest_move_of_a_slab_atom_Å": 0.17, "wavenumbers_cm-1": "708i 49 67 87 101 114 158 170 184 198 204 233 247 249 259 286 293 340 359 380 407 427 448 473 546 585 597 711 776 817 872 899 912 918 932 987 997 1010 1030 1077 1111 1117 1132 1144 1160 1316 1325 1343 1346 1349 1356 1365 1367 1415 1416 1424 1427 1431 1438 1439 1451 1456 1461 1490 2079 2914 2930 2934 2938 2950 2977 2981 2986 2989 2997 2998 3008 3011 3030 3059 3087", "structure_Å": "C1 0.00 0.00 4.10; H2 -1.03 0.09 4.44; H3 0.54 0.91 4.39; H4 0.46 -0.84 4.63; C5 0.04 -0.23 2.61; N6 1.05 -0.81 1.99; C7 2.27 -1.27 2.73; H8 2.97 -1.50 1.91; C9 2.06 -2.59 3.47; H10 3.04 -3.00 3.78; H11 1.58 -3.33 2.82; H12 1.44 -2.49 4.38; C13 2.98 -0.19 3.55; H14 2.55 -0.03 4.55; H15 2.98 0.76 3.01; H16 4.03 -0.50 3.69; N17 -1.04 0.15 1.86; C18 -1.93 1.31 2.17; H19 -2.89 2.24 1.29; C20 -3.19 0.83 2.88; H21 -3.89 1.67 3.06; H22 -2.95 0.38 3.86; H23 -3.72 0.07 2.28; C24 -1.24 2.47 2.89; H25 -1.82 3.40 2.76; H26 -0.23 2.65 2.47; H27 -1.15 2.30 3.97; Co(s) 1.09 -1.16 0.08; Si(s) -1.02 -0.12 0.09; Co(s) -2.12 1.99 0.06"}}, "notes": ["Whatever has over nine atoms other than H is in a wider cell than the rest. Each energy is taken against its own cell's clean slab."], "run_times": ["a search for a fragment's poses with the learned potential PET-MAD (155 atoms): 1,484 s on 16 vCPUs (AMD EPYC).", "a search for a step's saddles with the learned potential PET-MAD (155 atoms): 1,548 s on 16 vCPUs (AMD EPYC).", "rev-vdW-DF2 search for a saddle and its ends in our DFT code, with the learned potential PET-MAD choosing the steps (155 atoms): 1,782 s on 16 vCPUs (Intel Xeon).", "rev-vdW-DF2 relaxation of a slab in our DFT code (128 atoms): 64 s on 16 vCPUs (AMD EPYC).", "rev-vdW-DF2 single point on a slab in our DFT code, with a search for lower electronic states, 3 runs (128 to 155 atoms): 55 to 1,935 s each on 16 vCPUs (AMD EPYC).", "r²SCAN+rVV10 single point on a slab in our DFT code, with a search for lower electronic states, 2 runs (128 to 155 atoms): 196 to 334 s each on 16 vCPUs (AMD EPYC).", "optB88-vdW single point on a slab in our DFT code, with a search for lower electronic states, 2 runs (128 to 155 atoms): 62 to 63 s each on 16 vCPUs (AMD EPYC).", "RPBE single point on a slab in our DFT code, with a search for lower electronic states, 2 runs (128 to 155 atoms): 44 to 62 s each on 16 vCPUs (AMD EPYC).", "searches for saddles and their ends with a learned potential, and not DFT (155 atoms): 24 s on one shared H100.", "rev-vdW-DF2 force constants of an adsorbate by finite differences in our DFT code, 5 runs (155 atoms): 924 to 1,603 s each on 16 vCPUs (AMD EPYC, Intel Xeon)."]}